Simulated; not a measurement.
{"property": "capture of carriers at a defect's level", "host": "β-Si₃N₄", "formula": "Si3N4", "space_group": "P6_3/m", "defect": "Mg on a site of Si next to an interstitial H", "symbol": "Mg_Si–H_i", "level": "(0/-1)", "method": "Every value is calculated by DFT, and not measured, in our plane-wave PAW DFT code. Each is under its method's name: the screened hybrid HSE06; DD-r²SCAN, which is r²SCAN with a share of 1/ε∞ = 0.248 of unscreened exact exchange; the middle-range hybrid HISS; or plain r²SCAN, whose gap is too narrow. The cell has 168 sites, on r²SCAN's lattice, with one mean-value k-point and smooth cutoffs centred on 480 eV (HSE06 and HISS) and 510 eV (DD-r²SCAN and r²SCAN). Each charge's start came from a search of many sites, shapes and spins in r²SCAN and HSE06, on an earlier build. HSE06 relaxed those starts. To find two states that a downhill path joins, one charge's structure is then given the other charge and relaxed. Each method relaxed both states at those spins, and followed each along the line through the minima, with closed shells kept unpolarised. Lower electronic states were searched for at both minima's structures, and not at the other points. The points take a looser SCF tolerance than the default, which moved a test's energy by under 0.2 meV. Where the carrier leaves its orbital on the defect, the difference of the two curves is extended as a straight line. Levels have Kumagai and Oba's correction (Phys. Rev. B 89, 195205), and count from that method's own band edges. The ions beyond the cell are added, as a second vibration that a point charge displaces, to the relaxation energies, Huang–Rhys factors, light, barriers and cross-sections. Cross-sections follow Alkauskas, Yan and Van de Walle (Phys. Rev. B 90, 075202), on each method's anharmonic curves. All take HSE06's electron–phonon coupling with the bands within 26 meV of the edge, uncorrected for the cell's charge, and a point charge's Sommerfeld factor at HSE06's harmonic mean mass. That analysis is by our own code. There is no spin–orbit coupling, dispersion term, vibrational entropy or narrowing of the gap by vibrations.", "lab_check": {"result": "This kind missed most of the marks that were set before it was compared with measurements. Only its levels passed. The figures are HSE06's, mostly for Si, Ge and GaN, and no gate oxide or silicon nitride was checked.", "levels": "Passed in HSE06 and DD-r²SCAN, and missed in the other two. 55 of 57 were found, and missed by 0.13 eV on average (10% of the gap), and by up to 0.67. DD-r²SCAN's missed by 0.13, HISS's by 0.18 and r²SCAN's by 0.28. Differences within a host missed by 0.14 eV, which is 90% of their mean size, though those over 0.2 eV had the right sign in 93% of pairs. The only three in oxides (Ga₂O₃ and ZnO) were all about 0.4 eV too shallow (34 to 71% of their depth). HSE06's gaps of GaN and AlN are 8% too narrow, and the other hybrids' 5 to 16% too wide. Oxides' gaps may be further off.", "relaxation_energies": "Missed. 20 were too large by 0.17 eV on average (53% of the measured mean), as an offset and not a factor, and the other hybrids' were larger still. In GaN about 0.07 eV of that comes from how the measured ones are defined. Changes within a host were good to 28%, and those over 0.1 eV had the right sign in 96% of pairs. Ten phonon energies were 37% too low, largely as they leave out the ions beyond the cell.", "light": "Missed. All 16 energies were too low, by 0.45 eV on average (17%; DD-r²SCAN's missed by 12% and HISS's by 11%) and by up to 1.3 in ZnO, though changes over 0.2 eV within a host all had the right sign. Ten widths in GaN were within 11% on average, but their order was unreliable.", "cross_sections": "Missed badly. 30 of 44 got a value. The 16 that release under three times their relaxation energy were off by a median factor of 10, and by up to 10⁵. The other 14 were off by a median factor of about 6,000, and by up to 10¹⁰ or more, nearly all too low, as were all 7 at attractive centres.", "barriers": "Missed. The cross-sections' own had a value for only 11, which missed by 0.02 eV on average, or as much as their size. Of the 16 classical barriers on the curves, 8 were under 0.1 eV, and the rest were 0.12 to 2.3 eV. So a high barrier or a small cross-section here doesn't show that the real capture is slow."}, "known_error": "A random sample, of 69 levels of 25 defects, was repeated in HSE06 in a cell about twice as large, at one k-point. In gaps over 2 eV the levels moved by 0.3% of the gap on average, the relaxation energies by 1.5% of their mean and the barriers by 5% of theirs. In narrower gaps those were 1.3%, 7% and 27%, the last mostly in a few cases. Cross-sections typically moved under twofold, but at worst by over 10⁵ (in Ge). By the later, fuller set of those repeats, about one in nine distances between the minima, and one in seven Huang–Rhys factors, moved by 10% or more. Searching 26 crossings in all coordinates changed their barriers by about 20% of their mean, and lowered 5 by over 0.1 eV. In a small cell, VASP's HSE06 repeated 172 sums of the two relaxation energies to 0.3% of their mean in the wider gaps, and to 0.5% in the narrower. In one more it ended in another electronic state, and was 55% higher. A barrier that rests on an extended curve is rough. Searching 61 defects again, with three times the random moves, found a lower state at 7 of their 183 stable charges (4%).", "definitions": "Q is the mass-weighted distance along the straight line from the higher charge's minimum (x = 0) to the lower's (x = 1). A charge's relaxation energy is its energy at the other's structure above its own minimum. Its phonon energy is from the cell's curvature along Q about that minimum, and its Huang–Rhys factor counts the phonons in its relaxation. A barrier on the curves is the least classical energy at which the two states meet, with the carrier at its band's edge. Tunnelling or a crossing off the line can make a real activation energy far lower, and a repulsive centre's field adds to it. Marcus's is (released − λ)²/4λ, for the mean relaxation energy λ, where the two are within twofold. A capture is inverted if it releases more than the final charge's relaxation energy. Light's energies are vertical ones, between the level and that band's edge. They're given where they lie in the gap and both charges keep the carrier on the defect, and don't show that it glows. A width is at half height, for a Gaussian. It takes one vibration along the line for all those in the cell, and so is narrower than they would give wherever soft and stiff ones both take part. A cross-section is for direct capture by many phonons alone, into one final structure, and is the coefficient over √(3kT/m), with the density-of-states mass. It leaves out capture through excited or hydrogen-like states, other vibrations, Auger capture and light, so a real one can be far larger. The carrier is taken to be in its band, though many oxides trap holes by themselves. A host's atom between the sites, with an empty site beside it, has sometimes just swung aside by about 1 Å, with its bonds whole. A small v is a vacancy.", "notes_with_values_in_HSE06_unless_they_name_another_method": ["Some of these results are doubtful; see the notes after them."], "band_gap_eV": {"HSE06": 5.77, "DD-r²SCAN": 6.95, "HISS": 6.62, "r²SCAN": 4.99}, "level_above_valence_band_eV": {"HSE06": 0.87, "DD-r²SCAN": 1.45, "HISS": 1.33, "r²SCAN": 0.4}, "distance_between_the_minima_u½Å": {"HSE06": 1.03, "DD-r²SCAN": 1.06, "HISS": 1.07, "r²SCAN": 0.89}, "longest_move_of_an_atom_Å": {"HSE06": 0.1, "DD-r²SCAN": 0.1, "HISS": 0.11, "r²SCAN": 0.09}, "part_of_each_relaxation_energy_from_ions_beyond_the_cell_eV": 0.21, "states": [{"charge": 0, "net_spin_μB": 1, "structure_in_HSE06": "One Mg lies on a 4-fold site of Si, with 4 N at 1.91 to 2.07 Å and 1 H at 2.12 Å. One H lies between the sites, with 1 N at 1.03 Å. Those two atoms are 2.12 Å apart.", "relaxation_is_a_rough_one_from_an_extended_curve_in": "HSE06 and r²SCAN", "relaxation_energy_eV": {"HSE06": 0.74, "DD-r²SCAN": 0.86, "HISS": 0.93, "r²SCAN": 0.51}, "phonon_energy_meV": {"HSE06": 66, "DD-r²SCAN": 70, "HISS": 72, "r²SCAN": 57}, "Huang_Rhys_factor": {"HSE06": 9.7, "DD-r²SCAN": 11.0, "HISS": 12.0, "r²SCAN": 6.8}}, {"charge": -1, "net_spin_μB": 0, "structure_in_HSE06": "One Mg lies on a 4-fold site of Si, with 4 N at 1.89 to 2.10 Å and 1 H at 2.14 Å. One H lies between the sites, with 1 N at 1.03 Å. Those two atoms are 2.14 Å apart.", "relaxation_energy_eV": {"HSE06": 0.89, "DD-r²SCAN": 0.99, "HISS": 1.04, "r²SCAN": 0.72}, "phonon_energy_meV": {"HSE06": 76, "DD-r²SCAN": 80, "HISS": 81, "r²SCAN": 75}, "Huang_Rhys_factor": {"HSE06": 11.0, "DD-r²SCAN": 11.0, "HISS": 12.0, "r²SCAN": 8.4}}], "electron_capture": {"reaction": "Mg_Si–H_i(0) + e⁻ → Mg_Si–H_i(-1)", "centre": "neutral", "energy_released_eV": {"HSE06": 4.9, "DD-r²SCAN": 5.5, "HISS": 5.29, "r²SCAN": 4.59}, "barrier_on_the_curves_eV": {"HSE06": "over 2.5", "DD-r²SCAN": "over 2.5", "HISS": "over 2.5", "r²SCAN": "over 2.5"}, "Marcus's_barrier_eV": {"HSE06": "over 2.5", "DD-r²SCAN": "over 2.5", "HISS": "over 2.5", "r²SCAN": "over 2.5"}, "emitted_light_eV": {"HSE06": 4.01, "DD-r²SCAN": 4.51, "HISS": 4.26, "r²SCAN": 3.88}, "its_width_at_0_K_eV": {"HSE06": 0.66, "DD-r²SCAN": 0.7, "HISS": 0.71, "r²SCAN": 0.63}, "absorbed_light_that_frees_the_carrier_eV": {"DD-r²SCAN": 6.36, "HISS": 6.22}, "doubts_on_the_cross_section": "In HSE06 the capture releases over three times its relaxation energy, where one vibration gives far too little, and other routes usually take over. The coupling along the line is very weak, as it is where symmetry forbids it, so other vibrations, or a band just past the edge, may carry the capture.", "direct_multiphonon_cross_section_at_300_K_cm²": {"HSE06": "under 1e-24", "DD-r²SCAN": "under 1e-24", "HISS": "under 1e-24", "r²SCAN": "under 1e-24"}, "in_HSE06": {"coupling_eV_per_u½Å": 0.0003, "coupling_taken_at": "Mg_Si–H_i(0)", "Sommerfeld_factor_at_300_K": 1.0}}, "hole_capture": {"reaction": "Mg_Si–H_i(-1) + h⁺ → Mg_Si–H_i(0)", "centre": "attractive", "energy_released_eV": {"HSE06": 0.87, "DD-r²SCAN": 1.45, "HISS": 1.33, "r²SCAN": 0.4}, "barrier_rests_on_an_extended_curve_in": "HSE06, DD-r²SCAN, HISS and r²SCAN", "barrier_on_the_curves_eV": {"HSE06": 0.01, "HISS": 0.05, "r²SCAN": 0.01}, "Marcus's_barrier_eV": {"HSE06": 0.0, "DD-r²SCAN": 0.07, "HISS": 0.03, "r²SCAN": 0.02}, "emitted_light_eV": {"DD-r²SCAN": 0.59, "HISS": 0.4}, "absorbed_light_that_frees_the_carrier_eV": {"HSE06": 1.76, "DD-r²SCAN": 2.44, "HISS": 2.37, "r²SCAN": 1.11}, "doubts_on_the_cross_section": "A value over 4.2e-14 cm² passes what s-wave scattering allows at 300 K, so it only shows that the capture is very fast.", "direct_multiphonon_cross_section_at_300_K_cm²": {"HSE06": 1.5e-13, "DD-r²SCAN": 2.5e-14, "HISS": 7.1e-14, "r²SCAN": 1.2e-13}, "its_range_among_the_hybrids_in_decades": 0.8, "in_HSE06": {"coupling_eV_per_u½Å": 0.056, "coupling_taken_at": "Mg_Si–H_i(0)", "Sommerfeld_factor_at_300_K": 21.0, "coefficient_at_300_K_cm³_per_s": 1.7e-06, "cross_section_cm²": {"150 K": 2.9e-13, "450 K": 9.5e-14}, "its_activation_energy_near_300_K_eV": -0.03}}, "agreement_between_methods": {"the_level_lies": {"in the gap's lower half": "HSE06, DD-r²SCAN, HISS and r²SCAN"}, "the_lower_barrier_on_the_curves_is": {"the hole's": "HSE06, DD-r²SCAN, HISS and r²SCAN"}, "the_electron's_capture_is": {"inverted": "HSE06, DD-r²SCAN, HISS and r²SCAN"}, "the_hole's_capture_is": {"inverted": "HSE06, DD-r²SCAN and HISS", "not inverted": "r²SCAN"}, "range_of_λ_among_the_hybrids_as_percent_of_its_mean": 19}, "atoms_in_HSE06": {"orbital_that_takes_the_carrier": "By Löwdin's projections at x = 0.5 and one k-point, which can make like atoms differ, it has 59% on N4 (mostly p), 9% on N7 (mostly p) and 9% on N6 (mostly p), and 6% on the half of the atoms that is furthest from the defect.", "bonds_and_near_distances_that_change_most_Å_from_0_to_-1": ["Si4–N4 1.728 → 1.637", "Si3–N4 1.735 → 1.645", "N4–Mg1 1.943 → 1.891", "Si3–N5 1.732 → 1.765", "N1–Mg1 2.069 → 2.097", "Si4–N8 1.722 → 1.750"], "columns": "atom | place at x = 0, in Å from the defect's middle | move to x = 1, in Å | moments at x = 0 and 1, in μB | Bader charges likewise", "nearest_atoms": ["Mg1 | 1.06 0.04 0.00 | 0.05 -0.02 0.00 | 0.01 0.00 | 1.70 1.70", "H1 | -1.06 -0.04 0.00 | 0.04 0.01 0.00 | 0.00 0.00 | 0.38 0.38", "N1 | -0.72 -1.01 0.00 | 0.01 0.00 0.00 | 0.00 0.00 | -2.01 -2.01", "N2 | 0.83 1.00 1.64 | -0.01 -0.01 0.00 | 0.00 0.00 | -2.38 -2.38", "N3 | 0.83 1.00 -1.64 | -0.01 -0.01 0.00 | 0.00 0.00 | -2.38 -2.38", "N4 | 2.48 -1.29 0.00 | 0.01 0.00 0.00 | 0.61 0.00 | -1.81 -2.39", "Si1 | -1.39 -1.61 -1.51 | 0.01 0.00 0.00 | 0.00 0.00 | 3.19 3.19", "Si2 | -1.39 -1.62 1.51 | 0.01 0.00 0.00 | 0.00 0.00 | 3.19 3.19", "N5 | 3.63 1.27 0.00 | 0.00 -0.01 0.00 | 0.00 0.00 | -2.40 -2.40", "Si3 | 3.98 -0.43 -0.01 | -0.07 -0.05 0.00 | 0.04 0.00 | 3.19 3.19", "Si4 | 2.11 -2.98 0.00 | 0.01 0.10 0.00 | 0.04 0.00 | 3.20 3.20", "N6 | 2.25 -1.10 2.82 | 0.00 0.00 0.10 | 0.08 0.00 | -2.33 -2.39", "N7 | 2.25 -1.10 -2.82 | 0.00 0.00 -0.10 | 0.08 0.00 | -2.33 -2.39", "N8 | 1.24 -3.35 -1.44 | 0.00 0.01 0.00 | 0.01 0.00 | -2.39 -2.40"]}, "curves_in_HSE06": {"columns": "x | Q in u½Å | the cell's energy in eV above its own minimum, of Mg_Si–H_i(0) | of Mg_Si–H_i(-1). Brackets mark a point that the curve leaves out, as one charge's electrons are changing their state there or before it, and a dash one that wasn't obtained.", "points": ["-2.24 | -2.30 | 2.588 | 6.223", "-1.62 | -1.67 | 1.391 | 4.246", "-1.05 | -1.08 | 0.595 | 2.694", "-0.51 | -0.52 | 0.140 | 1.506", "0.00 | 0.00 | 0.000 | 0.684", "0.25 | 0.26 | 0.034 | 0.391", "0.50 | 0.51 | 0.135 | 0.177", "0.75 | 0.77 | 0.297 | 0.045", "1.00 | 1.03 | (0.503) | 0.000", "1.44 | 1.48 | (0.797) | 0.148", "1.89 | 1.94 | – | 0.612", "2.32 | 2.39 | – | 1.414", "2.77 | 2.85 | – | 2.617"]}, "host_crystal": {"primitive_cell_Å": ["0.0000 0.0000 -2.9061", "3.8027 -6.5865 0.0000", "-7.6055 0.0000 0.0000"], "supercell_matrix": [[0, 2, 1], [0, 1, -1], [-4, -1, 0]], "nearest_image_Å": 13.2, "means_over_directions_in_r²SCAN": {"optical_permittivity": 4.02, "static_permittivity": 7.75, "mean_longitudinal_optical_phonon_meV": 130}, "masses_of_one_band_and_valley_in_HSE06": {"electron": {"density_of_states": 0.71, "harmonic_mean": 0.47}, "hole": {"density_of_states": 1.0, "harmonic_mean": 0.96}}}, "notes_on_the_results": {"notes_with_values_in_HSE06_unless_they_name_another_method": ["This Mg_Si–H_i(-1) lies 0.17 eV above the lowest that was found at that charge, and so is metastable. The level between the two charges' lowest states is at 0.70 eV from the valence band's edge."]}, "run_times": ["HSE06 relaxation and search for lower electronic states in our DFT code, 4 runs (169 atoms): 17 to 23 s each on one H100.", "HSE06 in our DFT code: both charges' relaxations, the points of both curves, and the searches for lower electronic states (169 atoms): 119 s on one H100.", "HSE06 relaxation of the perfect supercell, and band edges in the primitive cell, in our DFT code (168 atoms): 27 s on one H200.", "HSE06 electron–phonon couplings with the band edges in our DFT code (169 atoms): 104 s on one H100.", "DD-r²SCAN in our DFT code: both charges' relaxations, the points of both curves, and the searches for lower electronic states (169 atoms): 148 s on one H100.", "DD-r²SCAN relaxation of the perfect supercell, and band edges in the primitive cell, in our DFT code (168 atoms): 17 s on one H200.", "HISS in our DFT code: both charges' relaxations, the points of both curves, and the searches for lower electronic states (169 atoms): 163 s on one H100.", "HISS relaxation of the perfect supercell, and band edges in the primitive cell, in our DFT code (168 atoms): 37 s on one H200.", "r²SCAN in our DFT code: both charges' relaxations, the points of both curves, and the searches for lower electronic states (169 atoms): 588 s on 32 vCPUs (AMD EPYC 9755).", "r²SCAN relaxation of the perfect supercell, and band edges in the primitive cell, in our DFT code (168 atoms): 12 s on 32 vCPUs (AMD EPYC)."]}